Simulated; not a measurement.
{"formula": "Ca4NiO6", "space_group": "R-3c", "property": "point defect", "of": {"defect": "N on O's site"}, "method": {"name": "r²SCAN supercell at one k-point, searched from several starting structures in PBEsol, corrected for its size, and set against HSE06's band edges", "program": "VASP 6.6.1, with our DFT code for the band edges and the permittivity, and pydefect 0.10.1 for the correction", "known_error": "Twenty-four acceptors' levels were 0.26 eV from measured ones on average, and mostly too deep; formation energies were 0.5 eV off for Schottky and Frenkel pairs, nearly all in halides, and a like calculation of neutral oxygen vacancies was 0.8 eV off."}, "notes": ["Charges from +1 to −1 were calculated, in a supercell of 88 atoms whose images lie 11.1 Å apart. There, at one mean-value k-point, away from Γ, VASP relaxed ten defect structures with PBEsol, and then, with r²SCAN, the best at each charge that the defect held. A relaxation stops, often at its first step in the second functional, once it is predicted to gain under 4 meV more in the first or 8 meV in the second, and that gain is counted. One that runs out of steps may have up to 50 meV left. The size correction (after Kumagai and Oba) uses a static permittivity of 15.2 to 16.2 by axis.", "The remaining notes are on the crystal's structure and ground state.", "The gap in r²SCAN is typically 20 to 30% too narrow, by our tests."], "caution": "Some of these results are doubtful; see the notes after them.", "structure": {"cell": {"a": 9.093, "c": 11.075}, "sites": [["Ca", "6a", 0, 0, 0.25], ["Ca", "18e", 0.3714, 0, 0.25], ["Ni", "6b", 0, 0, 0], ["O", "36f", 0.0296, 0.1846, 0.4006]], "relaxed_in": "r²SCAN", "starting_structure": "a guess, made by putting other elements into another crystal's structure, and relaxing or resizing it with learned potentials"}, "values": {"host_band_gap_eV": 3.04, "stable_charges": [1, 0, -1], "transition_levels": [{"charges": "+1/0", "above_valence_band_eV": 1.2, "below_conduction_band_eV": 1.84}, {"charges": "0/-1", "above_valence_band_eV": 2.43, "below_conduction_band_eV": 0.61}], "formation_energy_with_fermi_level_at_valence_band_top_eV": {"+1": 3.78, "0": 4.98, "-1": 7.41}, "formation_energy_with_fermi_level_in_mid_gap_eV": 4.98, "growth_for_these_energies": {"chemical_potentials_from_elements_at_0_K_eV": {"N": -1.03, "O": -0.75}, "in_equilibrium_with": ["N₂ gas at 1000 K and 1 bar", "solid CaO from the Materials Project", "solid Ca₃Ni₂O₆ (structure by analogy)"]}, "unpaired_electrons": {"+1": 2, "0": 1, "-1": 0}, "capture_of_a_carrier": {"charge_before": -1, "captures": "hole", "zero_phonon_line_eV": 2.43, "relaxation_energy_eV": 0.54, "mean_phonon_energy_meV": 50, "huang_rhys_factor": 10.8, "classical_barrier_to_nonradiative_capture_eV": 1.66, "emission_peak_if_radiative_eV": 1.89, "emission_width_at_300_K_eV": 0.45}}, "ground_state": {"method": "r²SCAN", "program": "our DFT code", "energy_above_hull_meV_per_atom": 0, "magnetic_order": "none"}, "notes_on_the_results": {"notes": ["Aligned by the mean electrostatic potential, HSE06's valence-band top lies 0.81 eV below r²SCAN's, and its conduction-band bottom 0.51 eV above r²SCAN's, whose gap is 1.72 eV with the supercell's settings. Unless it is said below, a deep level stays put while those edges move, so its depth changes by that edge's shift.", "At a charge of −1, it has 1 Ni at 1.91 Å and 5 Ca at 2.32 to 2.51 Å, where O had 1 Ni at 1.91 Å and 5 Ca at 2.28 to 2.57 Å. At a charge of 0, with one unpaired electron and 74% of the atoms' spin on one N, it has 1 Ni at 1.88 Å and 5 Ca at 2.37 to 2.61 Å, where O had 1 Ni at 1.91 Å and 5 Ca at 2.28 to 2.57 Å. At a charge of +1, with two unpaired electrons and 69% of the atoms' spin on one N, it has 1 Ni at 1.79 Å and 5 Ca at 2.39 to 2.67 Å, where O had 1 Ni at 1.91 Å and 5 Ca at 2.28 to 2.57 Å.", "By these energies the crystal can't form from O₂ at 1000 K and 1 bar (−1.10 eV for O), so the growth that needs the least of that gas is taken, whether or not it is the best.", "At a charge of −1 the defect can capture a hole from the valence-band top, which frees 2.43 eV. The atoms then move, by 1.4 amu^½ Å in mass-weighted distance, and give 0.54 eV to phonons, so the emission peaks at 1.89 eV. Of that relaxation, 0.26 eV is the correction for the cell's size, mostly for the ions' polarisation beyond it. The motion and its forces are only those within the cell. By the forces that set off that motion, the phonons' mean energy is 50 meV, and so the Huang–Rhys factor is 11. That makes the band 0.39 eV wide at half its height in the cold, and 0.45 eV at 300 K. The two states' parabolas cross 1.7 eV up, which is the classical barrier to capture without light. Any error in HSE06's gap passes into these energies. Stiff modes rule the phonons' mean energy, so the Huang–Rhys factor is a lower bound. The hole is taken from its band's edge, though by this method it first traps itself in this crystal, by perhaps 0.27 eV, which would lower the zero-phonon line by as much. In our tests in GaN, this method's emission peaks were 0.15 to 0.9 eV too low.", "Not every starting structure settled in the search for a distortion that traps a hole at a charge of −1, so a lower state at a charge of 0 may have been missed.", "By this method, the last electron at a charge of −1 is bound hardly more deeply, if at all, than one that traps itself in the perfect crystal, which gains 0.56 eV with its self-interaction avoided. So it may belong or pass to the host, and that charge may not be stable. Each charge's spin was chosen at a k-point that splits degenerate levels, and in PBEsol unless another came close there, so a higher one may be the true one. Only the nearest neighbours are listed, so longer bonds may be left out. The host's Ni may turn high-spin beside a defect, which wasn't sought, so lower states may have been missed. In such a compound of Ni, HSE06's gap may be too wide as well as too narrow, and the levels' depths err with it. The edges' error also passes into the formation energies of charged states, and of those with a shallow or localised carrier."]}, "run_times": {"this_property": ["Our DFT code, r²SCAN single point (22 atoms, 32 k-points): 10 s on 4 vCPUs (Intel Xeon).", "Our DFT code, HSE06 single point (22 atoms, 32 k-points): 48 s on 16 vCPUs (Intel Xeon).", "Our DFT code, r²SCAN single point with band energies (22 atoms, 108 k-points, bands at 4 k-points): 24 s on 4 vCPUs (Intel Xeon).", "Our DFT code, r²SCAN DFPT Γ-point phonons, permittivity and Born charges with their ground state (22 atoms, 54 k-points, further k-points of its own for the field's response): 97 s on 16 vCPUs (Intel Xeon).", "pydefect, finite-size charge corrections, 17 runs: 2 to 4 s each on 4 vCPUs, summing to 43 s.", "Its runs, timed or not, include those on the perfect crystal, and any on an element, but not those behind its hull of competing phases."]}}